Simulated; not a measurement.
{"formula": "VBe12", "space_group": "I4/mmm", "property": "altermagnetism and spin splitting", "method": {"name": "r²SCAN", "program": "dft", "known_error": "Its classing of a given order agreed with a second analysis for all 137 antiferromagnets in our tests, so it is as sure as the calculated order and structure."}, "notes": ["The remaining notes are on the crystal's structure and ground state.", "r²SCAN can give a metal moments that are too large, or that the real one lacks, and can choose the wrong order."], "structure": {"cell": {"a": 7.213, "c": 4.139}, "sites": [["V", "2a", 0, 0, 0], ["Be", "8f", 0.25, 0.25, 0.25], ["Be", "8i", 0.3488, 0, 0], ["Be", "8j", 0.2884, 0.5, 0]], "relaxed_in": "r²SCAN", "starting_structure": "a calculated one from the Materials Project"}, "values": {"is_altermagnet": false, "largest_spin_moment_within_a_sphere_μB": 0.81}, "ground_state": {"method": "r²SCAN", "program": "dft", "energy_above_hull_meV_per_atom": 0, "magnetic_order": "antiferromagnetic"}, "notes_on_the_results": {"notes": ["In the calculated order, spins are parallel out to 4.14 Å, and opposed in all of the V–V pairs at 5.50 Å and in none at 7.21 Å. The real crystal's pattern can be another.", "It isn't an altermagnet, since a translation takes one spin's atoms to the other's, which makes the two spins' bands the same at every k-point. None of the orders that were searched is one."]}}